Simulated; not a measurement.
{"material": "amorphous SiO₂/largely crystalline HfO₂ with an oxide layer of 75% V and 25% Be", "family": "dipole layers between amorphous silica and largely crystalline hafnia", "design": {"dopant": "Be", "codopant": "V", "share": 75}, "added_cations_1e14_per_cm2": {"Be": 1.81, "V": 5.44}, "method": "Learned potentials made this structure. NEP89 quenched the two films, and PET-MAD relaxed them, and then, with every mass set to 25 u, melted the middle of the stack at 5000 K, held it at 3200 K for 4.5 ps, cooled it to 1400 K in 9 ps and then to 100 K, and relaxed it. r²SCAN at 500 eV (PAW, Γ point, dipole correction) then relaxed it for up to 12 steps, towards 0.12 eV/Å. Atoms tagged 0 stayed where the potentials put them, and those tagged 2 moved as one body. The undoped stacks' and crystalline oxides' values were calculated beforehand in the DFT code, with the same PAW files. A threshold shift is the vacuum step of a blank, which is the same stack with a layer of HfO₂, less this stack's.", "check_against_measurements": "This method missed its check: for six elements, differences between mean shifts were 0.32 V off, where 0.25 was allowed and predicting no change gives 0.44. That supports a large change's direction, and not its size. The other quantities are unchecked. No measured shift was compared for Be. No measured shift was compared for V.", "limits": "There is no silicon channel, gate metal or fixed charge, and the layer was put at the interface by hand. The potentials have no explicit long-range electrostatics. PET-MAD's energies favour large dipoles more than r²SCAN's do, so it probably exaggerates differences between layers. The slab's free faces can set its gap. The melt's height is fixed by an assumed volume for each oxide, which the added thickness mostly repeats.", "note": "This is one small glass. Its step scatters from glass to glass by 0.6 to 1.2 V, depending on the layer, so only the mean of many is a prediction. A state's shares are as the DFT code divides it among the atoms, and another division would give other shares.", "zero_of_the_shifts": "The blank only adds HfO₂ to HfO₂, which should shift nothing, yet its vacuum step lies 0.26 ± 0.05 V from that of the stack with no layer, for an unknown cause. So the zero of these shifts is unsure by about that much, and those from the blank were mostly more negative than the measured ones.", "threshold_shift_of_all_cells_V": {"mean": 0.0, "standard_error": 0.072, "cells": 127, "mean_from_the_stack_with_no_layer": 0.265}, "r2SCAN": {"vacuum_step_hafnia_less_silica_eV": -2.188, "slab_gap_eV": 1.402, "highest_filled_state_shares": {"Si": 0.03, "O": 0.95, "Hf": 0.0, "V": 0.01, "Be": 0.01}, "lowest_empty_state_shares": {"Si": 0.0, "O": 0.25, "Hf": 0.03, "V": 0.72, "Be": 0.0}, "threshold_shift_V": 1.567, "largest_force_left_eV_per_angstrom": 0.077, "dopants": {"Be": {"effective_coordination_number": 3.12, "oxygen_bond_angstrom": 1.569, "share_of_its_oxygens_on_Si": 0.71, "share_of_its_oxygens_on_Hf": 0.14}, "V": {"effective_coordination_number": 3.87, "oxygen_bond_angstrom": 1.722, "share_of_its_oxygens_on_Si": 0.25, "share_of_its_oxygens_on_Hf": 0.54}}, "Si_O_Si_bridges": 41, "oxygens_on_one_Si": 14, "O_O_bonds": 0}, "structure_from_the_learned_potentials": {"cell_angstrom": [10.5, 10.5, 30.0], "elements": "Si O O Si Si O O O O Si O O O Si O Si O Si O O O O Si O Si Si Si Si O O Si O O O Si Si Si Si O O O O Si O O O Si O O O O O O O O Si O O O O O O O O O Si O Si O Si O Si O O O Hf O O Hf O Hf Hf Hf O O Hf Hf O Hf O O O Hf O Hf O O O O O Hf Hf O O Hf O Hf O O O O O O Hf Hf O O Hf O O O O O Hf O Hf O O O Hf O Hf O O O Hf Hf O O Hf O O O O O O O V O V O O O O V V O V O O O Be O O V Be O O O", "tags": "0111101011101010110111000111001100110100100001010011111111011110001000012122112121212112222112111121222122111121111221221211222222122112121121211111111111111111111111111", "positions_angstrom": [[6.169, 8.598, 8.744], [2.201, 2.67, 13.846], [9.736, 3.106, 10.072], [8.365, 1.636, 14.703], [8.626, 9.359, 13.168], [3.147, 6.063, 6.985], [5.199, 4.216, 10.478], [7.966, 6.501, 6.242], [5.744, 7.923, 10.129], [3.123, 9.758, 12.429], [6.118, 9.68, 15.206], [3.481, 0.656, 8.405], [7.971, 2.868, 13.771], [1.668, 5.991, 7.675], [3.802, 8.847, 11.332], [1.436, 3.488, 6.376], [2.809, 4.497, 11.965], [0.42, 0.904, 16.1], [7.749, 8.847, 8.936], [0.068, 5.998, 18.89], [5.042, 1.084, 10.429], [10.212, 9.229, 13.281], [9.06, 3.06, 6.722], [9.16, 4.525, 7.366], [2.323, 1.757, 8.592], [9.802, 4.283, 11.202], [7.602, 4.35, 13.253], [0.055, 6.925, 9.615], [2.502, 4.258, 5.363], [5.231, 5.897, 5.585], [8.811, 9.347, 10.085], [8.329, 4.53, 11.81], [0.892, 1.212, 9.114], [1.892, 6.64, 9.155], [5.067, 7.86, 11.583], [7.907, 6.784, 15.138], [6.396, 6.218, 6.729], [0.938, 9.029, 14.288], [6.425, 4.864, 7.666], [9.197, 1.808, 7.755], [9.895, 1.811, 15.225], [5.918, 7.503, 7.585], [6.14, 3.351, 7.089], [2.119, 2.193, 7.04], [5.834, 2.175, 8.159], [2.919, 2.575, 9.909], [3.899, 4.96, 6.012], [2.131, 8.798, 13.244], [10.445, 3.09, 5.781], [4.702, 3.563, 6.34], [0.81, 7.838, 15.369], [9.944, 0.039, 17.111], [10.369, 5.71, 10.657], [0.274, 3.825, 12.412], [4.557, 6.358, 11.85], [3.728, 1.77, 11.11], [4.33, 2.526, 12.416], [9.117, 0.439, 9.927], [7.493, 2.953, 6.207], [8.085, 8.142, 14.132], [8.228, 9.196, 11.612], [10.228, 8.45, 10.074], [1.192, 10.394, 15.101], [9.209, 6.753, 8.573], [0.376, 6.528, 6.755], [5.028, 0.92, 8.823], [2.681, 0.631, 11.702], [9.854, 1.72, 9.238], [5.696, 10.062, 8.323], [9.309, 6.097, 7.125], [1.32, 4.409, 7.736], [1.75, 3.968, 13.038], [7.297, 10.198, 22.819], [7.432, 0.821, 18.522], [2.043, 2.462, 24.585], [5.547, 3.834, 23.11], [1.729, 5.205, 14.202], [4.788, 0.471, 17.278], [3.799, 6.417, 24.212], [7.274, 3.324, 19.366], [2.047, 3.832, 23.112], [9.002, 10.001, 18.777], [9.046, 9.084, 23.112], [5.528, 8.809, 20.821], [5.549, 5.272, 24.636], [5.74, 10.07, 18.902], [0.098, 7.348, 20.534], [7.295, 7.672, 22.628], [0.299, 6.419, 24.212], [0.294, 7.671, 22.628], [9.046, 7.714, 24.585], [4.351, 1.715, 15.131], [3.571, 2.122, 17.022], [5.548, 0.022, 24.635], [1.936, 4.874, 19.156], [5.86, 8.311, 12.874], [7.279, 5.893, 18.956], [2.078, 1.064, 20.813], [2.044, 7.712, 24.587], [3.256, 3.119, 18.784], [2.046, 9.083, 23.114], [7.298, 6.419, 24.211], [3.791, 7.671, 22.629], [4.624, 8.278, 18.505], [0.297, 1.17, 24.21], [0.297, 10.197, 22.822], [0.351, 2.428, 20.572], [4.946, 0.859, 20.08], [8.964, 6.218, 20.779], [2.003, 6.376, 20.55], [0.293, 2.42, 22.626], [9.05, 8.834, 20.894], [2.011, 3.665, 20.945], [8.904, 4.594, 19.292], [7.291, 7.432, 20.473], [9.047, 0.022, 24.636], [3.79, 2.42, 22.626], [5.683, 4.682, 19.256], [0.298, 4.948, 22.823], [2.047, 0.021, 24.636], [3.755, 6.526, 15.974], [5.544, 2.464, 24.581], [3.407, 3.919, 16.013], [3.942, 7.317, 20.413], [2.05, 5.271, 24.637], [3.797, 1.17, 24.21], [9.044, 2.464, 24.581], [3.797, 4.947, 22.822], [5.544, 7.713, 24.584], [9.047, 3.834, 23.11], [8.51, 3.646, 17.336], [7.298, 1.17, 24.208], [3.796, 10.196, 22.822], [9.269, 3.563, 20.993], [3.853, 5.713, 18.93], [5.546, 9.084, 23.111], [3.803, 2.302, 20.587], [7.292, 2.423, 22.625], [5.18, 3.694, 20.916], [0.199, 7.205, 17.145], [9.048, 5.272, 24.636], [0.308, 3.53, 18.939], [7.298, 4.949, 22.82], [10.37, 0.597, 19.81], [2.196, 7.707, 17.81], [7.386, 1.694, 16.031], [8.173, 0.275, 13.827], [4.675, 10.409, 15.277], [0.021, 8.535, 18.787], [7.251, 2.573, 17.596], [6.361, 7.065, 15.4], [5.648, 3.316, 17.514], [2.46, 10.318, 18.557], [5.568, 6.262, 20.747], [1.541, 10.226, 19.845], [3.647, 7.884, 17.079], [8.918, 6.872, 16.413], [2.561, 5.276, 15.688], [1.648, 1.717, 16.798], [4.13, 10.244, 13.651], [1.429, 5.408, 16.984], [6.327, 8.214, 14.308], [7.389, 8.753, 18.869], [6.005, 4.517, 13.125], [4.655, 4.619, 11.9], [3.645, 2.235, 13.789], [2.02, 8.859, 20.842], [3.536, 9.18, 16.0], [8.227, 5.438, 14.303]]}, "structure_after_r2SCAN": {"cell_angstrom": [10.5, 10.5, 30.0], "elements": "Si O O Si Si O O O O Si O O O Si O Si O Si O O O O Si O Si Si Si Si O O Si O O O Si Si Si Si O O O O Si O O O Si O O O O O O O O Si O O O O O O O O O Si O Si O Si O Si O O O Hf O O Hf O Hf Hf Hf O O Hf Hf O Hf O O O Hf O Hf O O O O O Hf Hf O O Hf O Hf O O O O O O Hf Hf O O Hf O O O O O Hf O Hf O O O Hf O Hf O O O Hf Hf O O Hf O O O O O O O V O V O O O O V V O V O O O Be O O V Be O O O", "tags": "0111101011101010110111000111001100110100100001010011111111011110001000012122112121212112222112111121222122111121111221221211222222122112121121211111111111111111111111111", "positions_angstrom": [[6.169, 8.598, 8.744], [2.077, 2.857, 13.794], [9.677, 3.113, 10.045], [8.099, 1.859, 14.576], [8.4, 9.534, 13.112], [3.147, 6.063, 6.985], [4.942, 4.504, 10.315], [7.966, 6.501, 6.242], [5.652, 7.992, 10.133], [2.974, 9.956, 12.345], [5.856, 9.826, 15.238], [3.481, 0.656, 8.405], [7.653, 3.058, 13.63], [1.668, 5.991, 7.675], [3.637, 9.051, 11.23], [1.436, 3.488, 6.376], [2.574, 4.608, 11.841], [0.145, 1.191, 15.97], [7.749, 8.847, 8.936], [-0.304, 6.281, 18.764], [5.001, 1.16, 10.43], [9.985, 9.406, 13.211], [9.06, 3.06, 6.722], [9.16, 4.525, 7.366], [2.323, 1.757, 8.592], [9.677, 4.322, 11.132], [7.394, 4.546, 13.064], [0.043, 6.935, 9.611], [2.502, 4.258, 5.363], [5.231, 5.897, 5.585], [8.779, 9.364, 10.091], [8.178, 4.641, 11.645], [0.892, 1.212, 9.114], [1.892, 6.64, 9.155], [4.857, 8.016, 11.525], [7.642, 6.935, 15.0], [6.396, 6.218, 6.729], [0.722, 9.253, 14.201], [6.425, 4.864, 7.666], [9.197, 1.808, 7.755], [9.63, 2.085, 15.072], [5.918, 7.503, 7.585], [6.14, 3.351, 7.089], [2.119, 2.193, 7.04], [5.834, 2.175, 8.159], [2.92, 2.679, 9.814], [3.899, 4.96, 6.012], [1.941, 9.061, 13.174], [10.445, 3.09, 5.781], [4.702, 3.563, 6.34], [0.592, 8.034, 15.254], [9.636, 0.385, 16.997], [10.354, 5.709, 10.638], [0.055, 3.847, 12.407], [4.209, 6.57, 11.811], [3.691, 1.913, 11.042], [4.233, 2.746, 12.323], [9.126, 0.442, 9.936], [7.493, 2.953, 6.207], [7.835, 8.353, 14.1], [8.052, 9.287, 11.561], [10.174, 8.438, 10.135], [0.897, 10.617, 15.031], [9.209, 6.753, 8.573], [0.376, 6.528, 6.755], [5.028, 0.92, 8.823], [2.576, 0.851, 11.646], [9.854, 1.72, 9.238], [5.696, 10.062, 8.323], [9.309, 6.097, 7.125], [1.32, 4.409, 7.736], [1.545, 4.095, 12.951], [6.856, 10.51, 22.668], [7.055, 1.137, 18.403], [1.602, 2.775, 24.434], [5.106, 4.146, 22.958], [1.465, 5.404, 14.047], [4.446, 0.756, 17.173], [3.358, 6.73, 24.061], [6.87, 3.629, 19.206], [1.606, 4.145, 22.96], [8.625, 10.303, 18.602], [8.605, 9.397, 22.961], [5.113, 9.124, 20.687], [5.109, 5.585, 24.484], [5.366, 10.387, 18.802], [-0.31, 7.651, 20.389], [6.854, 7.985, 22.477], [-0.142, 6.732, 24.061], [-0.147, 7.984, 22.476], [8.606, 8.026, 24.434], [4.192, 1.968, 15.029], [3.297, 2.451, 16.856], [5.108, 0.335, 24.484], [1.547, 5.167, 19.013], [5.606, 8.491, 12.838], [6.858, 6.196, 18.812], [1.655, 1.379, 20.644], [1.603, 8.025, 24.436], [2.912, 3.441, 18.626], [1.605, 9.396, 22.962], [6.858, 6.731, 24.06], [3.351, 7.984, 22.478], [4.266, 8.586, 18.372], [-0.144, 1.482, 24.058], [-0.144, 10.509, 22.67], [-0.078, 2.735, 20.419], [4.529, 1.174, 19.957], [8.552, 6.527, 20.619], [1.604, 6.682, 20.404], [-0.148, 2.733, 22.474], [8.637, 9.13, 20.754], [1.589, 3.972, 20.794], [8.496, 4.906, 19.131], [6.881, 7.737, 20.322], [8.606, 0.335, 24.484], [3.349, 2.733, 22.475], [5.269, 4.979, 19.1], [-0.142, 5.261, 22.671], [1.607, 0.334, 24.485], [3.408, 6.865, 15.821], [5.103, 2.776, 24.43], [3.143, 4.25, 15.843], [3.531, 7.621, 20.256], [1.609, 5.583, 24.486], [3.356, 1.482, 24.059], [8.603, 2.776, 24.43], [3.356, 5.26, 22.671], [5.104, 8.026, 24.432], [8.606, 4.147, 22.958], [8.131, 3.957, 17.185], [6.857, 1.483, 24.057], [3.355, 10.509, 22.671], [8.847, 3.88, 20.832], [3.453, 6.03, 18.765], [5.105, 9.397, 22.96], [3.383, 2.614, 20.44], [6.852, 2.736, 22.474], [4.765, 4.007, 20.766], [-0.118, 7.444, 17.008], [8.607, 5.585, 24.484], [-0.088, 3.809, 18.781], [6.857, 5.262, 22.668], [9.925, 0.893, 19.697], [1.838, 8.022, 17.712], [7.112, 1.933, 15.908], [7.936, 0.46, 13.754], [4.455, 10.656, 15.214], [-0.389, 8.816, 18.63], [6.891, 2.856, 17.441], [6.096, 7.18, 15.278], [5.282, 3.584, 17.331], [2.02, 10.584, 18.412], [5.149, 6.571, 20.588], [1.104, 10.529, 19.701], [3.281, 8.192, 16.956], [8.63, 7.023, 16.294], [2.244, 5.578, 15.544], [1.378, 2.018, 16.637], [3.975, 10.447, 13.58], [1.098, 5.658, 16.85], [6.057, 8.389, 14.267], [6.998, 9.063, 18.734], [5.816, 4.79, 12.905], [4.41, 4.836, 11.754], [3.524, 2.469, 13.678], [1.578, 9.17, 20.707], [3.196, 9.5, 15.892], [8.02, 5.638, 14.112]]}, "run_times": ["melt and quench of 2 cells with the learned potential PET-MAD, 64 runs (169 atoms): 3,076 to 5,686 s each on 4 vCPUs (AMD EPYC, Intel Xeon).", "r²SCAN relaxation, 127 runs (169 atoms): 107 to 1,197 s each on 16 vCPUs (AMD EPYC, Intel Xeon).", "HSE06 single point, 4 runs (169 atoms): 589 to 665 s each on 16 vCPUs (AMD EPYC)."]}